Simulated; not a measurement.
{"formula": "TiNb2Ga", "space_group": "P4/mmm", "property": "Bader charges", "method": {"name": "r²SCAN, with Bader's analysis of the density", "program": "our DFT code", "known_error": "In our tests on over 100 crystals, our DFT code's and VASP's mean charges of an element differed by 0.01 e in the median, and by about 0.3 e at most, in perchlorates, where our DFT code's match a calculation with all the electrons."}, "notes": ["A Bader charge is not an oxidation state: in a salt it's usually smaller, and in an alloy it also counts how the atoms share the space.", "Our own script averages the atoms' charges, and gives any maximum of the density on a bond between two like atoms of a non-metal or metalloid to those atoms.", "Electrons between the atoms, as in an electride, count as an atom's unless the density has a maximum there."], "values": {"mean_charges_e": {"Ti": 1.07, "Nb": 0.03, "Ga": -1.13}, "mean_basin_volumes_Å3": {"Ti": 11.4, "Nb": 18.1, "Ga": 19.4}}, "structure": {"cell": {"a": 3.887, "c": 4.441}, "sites": [["Ti", "1a", 0, 0, 0], ["Nb", "2e", 0, 0.5, 0.5], ["Ga", "1c", 0.5, 0.5, 0]], "relaxed_in": "r²SCAN", "starting_structure": "a calculated one from the Alexandria database"}, "ground_state": {"method": "r²SCAN", "program": "our DFT code", "energy_above_hull_meV_per_atom": 70, "magnetic_order": "none"}, "run_times": {"this_property": ["Our DFT code, r²SCAN single point with Bader charges (4 atoms, 3,136 k-points): 21 s on 4 vCPUs (Intel Xeon)."]}}